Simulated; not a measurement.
{"formula": "PrAlO3", "space_group": "R-3c", "property": "permittivity and refractive index", "units": {}, "notes": ["The starting structure is a calculated one from the Materials Project, with 10 atoms in the primitive cell.", "Our PAW files hold the 4f electrons of Pr in the core, as those of a trivalent ion, so its 4f moments and levels are left out unless a method treats that shell by name.", "A method without structure_from relaxed the crystal itself. Its time sums all of its runs on this crystal, with any search of magnetic orders. A method with structure_from starts from that ground state, whose runs its time leaves out, and so does one with relaxed_again_from, which then relaxes the crystal by its own method. Runs on elements and free atoms, which many crystals share, are mostly left out too. Machines differ, so like runs' times can differ severalfold. K-points are counted before symmetry."], "calculated": {"the local density approximation": [{"method": "LDA", "program": "our DFT code", "structure_from": "LDA", "calculation": "the dielectric response", "qualified_as": {"refractive index": "of the electrons alone, at long wavelengths", "birefringence": "of the electrons alone, at long wavelengths; in size"}, "values": {"static permittivity": 22.8, "electronic permittivity": 4.65, "refractive index": 2.16, "birefringence": 0.0223}, "details": {"static permittivity": "a mean over directions, with 20.3 along a and 27.8 along c of the calculated R-3c cell", "electronic permittivity": "a mean over directions, with 4.68 along a and 4.59 along c of the calculated R-3c cell", "refractive index": "a mean over directions, with 2.16 along a and 2.14 along c of the calculated R-3c cell"}, "vCPU_hours": 0.092, "longest_run": "Our DFT code, LDA DFPT Γ-point phonons, permittivity and Born charges with their ground state (10 atoms, 108 k-points, 144-point k-mesh for the field's response in a reduced basis): 83 s on 4 vCPUs (AMD EPYC)"}], "GGAs": [{"method": "BLYP", "program": "our DFT code", "structure_from": "BLYP", "calculation": "the dielectric response", "qualified_as": {"refractive index": "of the electrons alone, at long wavelengths", "birefringence": "of the electrons alone, at long wavelengths; in size"}, "values": {"static permittivity": 29.5, "electronic permittivity": 4.48, "refractive index": 2.12, "birefringence": 0.0253}, "details": {"static permittivity": "a mean over directions, with 23.9 along a and 40.8 along c of the calculated R-3c cell", "electronic permittivity": "a mean over directions, with 4.52 along a and 4.41 along c of the calculated R-3c cell", "refractive index": "a mean over directions, with 2.13 along a and 2.1 along c of the calculated R-3c cell"}, "vCPU_hours": 0.19, "longest_run": "Our DFT code, BLYP DFPT Γ-point phonons, permittivity and Born charges with their ground state (10 atoms, 108 k-points, 144-point k-mesh for the field's response in a reduced basis): 2.8 min on 4 vCPUs (AMD EPYC)"}, {"method": "PBE", "program": "our DFT code", "structure_from": "PBE", "calculation": "the dielectric response", "qualified_as": {"refractive index": "of the electrons alone, at long wavelengths", "birefringence": "of the electrons alone, at long wavelengths; in size"}, "values": {"static permittivity": 26.7, "electronic permittivity": 4.62, "refractive index": 2.15, "birefringence": 0.026}, "details": {"static permittivity": "a mean over directions, with 22.6 along a and 35.1 along c of the calculated R-3c cell", "electronic permittivity": "a mean over directions, with 4.66 along a and 4.55 along c of the calculated R-3c cell", "refractive index": "a mean over directions, with 2.16 along a and 2.13 along c of the calculated R-3c cell"}, "vCPU_hours": 0.16, "longest_run": "Our DFT code, PBE DFPT Γ-point phonons, permittivity and Born charges with their ground state (10 atoms, 108 k-points, 144-point k-mesh for the field's response in a reduced basis): 2.3 min on 4 vCPUs (AMD EPYC)"}, {"method": "PBEsol", "program": "our DFT code", "structure_from": "PBEsol", "calculation": "the dielectric response", "qualified_as": {"refractive index": "of the electrons alone, at long wavelengths", "birefringence": "of the electrons alone, at long wavelengths; in size"}, "values": {"static permittivity": 24.3, "electronic permittivity": 4.68, "refractive index": 2.16, "birefringence": 0.025}, "details": {"static permittivity": "a mean over directions, with 21.1 along a and 30.7 along c of the calculated R-3c cell", "electronic permittivity": "a mean over directions, with 4.71 along a and 4.61 along c of the calculated R-3c cell", "refractive index": "a mean over directions, with 2.17 along a and 2.15 along c of the calculated R-3c cell"}, "vCPU_hours": 0.092, "longest_run": "Our DFT code, PBEsol DFPT Γ-point phonons, permittivity and Born charges with their ground state (10 atoms, 108 k-points, 144-point k-mesh for the field's response in a reduced basis): 83 s on 4 vCPUs (AMD EPYC)"}, {"method": "revPBE", "program": "our DFT code", "structure_from": "revPBE", "calculation": "the dielectric response", "qualified_as": {"refractive index": "of the electrons alone, at long wavelengths", "birefringence": "of the electrons alone, at long wavelengths; in size"}, "values": {"static permittivity": 28.8, "electronic permittivity": 4.6, "refractive index": 2.15, "birefringence": 0.0279}, "details": {"static permittivity": "a mean over directions, with 23.4 along a and 39.5 along c of the calculated R-3c cell", "electronic permittivity": "a mean over directions, with 4.64 along a and 4.52 along c of the calculated R-3c cell", "refractive index": "a mean over directions, with 2.15 along a and 2.13 along c of the calculated R-3c cell"}, "vCPU_hours": 0.17, "longest_run": "Our DFT code, revPBE DFPT Γ-point phonons, permittivity and Born charges with their ground state (10 atoms, 108 k-points, 144-point k-mesh for the field's response in a reduced basis): 2.5 min on 4 vCPUs (AMD EPYC)"}, {"method": "RPBE", "program": "our DFT code", "structure_from": "RPBE", "calculation": "the dielectric response", "qualified_as": {"refractive index": "of the electrons alone, at long wavelengths", "birefringence": "of the electrons alone, at long wavelengths; in size"}, "values": {"static permittivity": 29.6, "electronic permittivity": 4.6, "refractive index": 2.14, "birefringence": 0.0283}, "details": {"static permittivity": "a mean over directions, with 23.8 along a and 41.3 along c of the calculated R-3c cell", "electronic permittivity": "a mean over directions, with 4.64 along a and 4.52 along c of the calculated R-3c cell", "refractive index": "a mean over directions, with 2.15 along a and 2.13 along c of the calculated R-3c cell"}, "vCPU_hours": 0.18, "longest_run": "Our DFT code, RPBE DFPT Γ-point phonons, permittivity and Born charges with their ground state (10 atoms, 108 k-points, 144-point k-mesh for the field's response in a reduced basis): 2.8 min on 4 vCPUs (AMD EPYC)"}], "GGAs with dispersion forces": [{"method": "PBE+D3", "program": "our DFT code", "structure_from": "PBE+D3", "calculation": "the dielectric response", "qualified_as": {"refractive index": "of the electrons alone, at long wavelengths", "birefringence": "of the electrons alone, at long wavelengths; in size"}, "values": {"static permittivity": 24.3, "electronic permittivity": 4.62, "refractive index": 2.15, "birefringence": 0.0244}, "details": {"static permittivity": "a mean over directions, with 21.3 along a and 30.5 along c of the calculated R-3c cell", "electronic permittivity": "a mean over directions, with 4.66 along a and 4.55 along c of the calculated R-3c cell", "refractive index": "a mean over directions, with 2.16 along a and 2.13 along c of the calculated R-3c cell"}, "vCPU_hours": 0.093, "longest_run": "Our DFT code, PBE+D3 DFPT Γ-point phonons, permittivity and Born charges with their ground state (10 atoms, 108 k-points, 144-point k-mesh for the field's response in a reduced basis): 84 s on 4 vCPUs (AMD EPYC)"}, {"method": "revPBE+D3", "program": "our DFT code", "structure_from": "revPBE+D3", "calculation": "the dielectric response", "qualified_as": {"refractive index": "of the electrons alone, at long wavelengths", "birefringence": "of the electrons alone, at long wavelengths; in size"}, "values": {"static permittivity": 23.9, "electronic permittivity": 4.61, "refractive index": 2.15, "birefringence": 0.0247}, "details": {"static permittivity": "a mean over directions, with 20.9 along a and 29.8 along c of the calculated R-3c cell", "electronic permittivity": "a mean over directions, with 4.65 along a and 4.54 along c of the calculated R-3c cell", "refractive index": "a mean over directions, with 2.16 along a and 2.13 along c of the calculated R-3c cell"}, "vCPU_hours": 0.17, "longest_run": "Our DFT code, revPBE+D3 DFPT Γ-point phonons, permittivity and Born charges with their ground state (10 atoms, 108 k-points, 144-point k-mesh for the field's response in a reduced basis): 2.6 min on 4 vCPUs (AMD EPYC)"}], "meta-GGAs": [{"method": "r²SCAN", "program": "our DFT code", "structure_from": "r²SCAN", "calculation": "the dielectric response", "qualified_as": {"refractive index": "of the electrons alone, at long wavelengths", "birefringence": "of the electrons alone, at long wavelengths; in size"}, "values": {"static permittivity": 23.6, "electronic permittivity": 4.3, "refractive index": 2.07, "birefringence": 0.0214}, "details": {"static permittivity": "a mean over directions, with 21.1 along a and 28.8 along c of the calculated R-3c cell", "electronic permittivity": "a mean over directions, with 4.33 along a and 4.24 along c of the calculated R-3c cell", "refractive index": "a mean over directions, with 2.08 along a and 2.06 along c of the calculated R-3c cell"}, "vCPU_hours": 0.26, "longest_run": "Our DFT code, r²SCAN DFPT Γ-point phonons, permittivity and Born charges with their ground state (10 atoms, 108 k-points, 144-point k-mesh for the field's response in a reduced basis): 59 s on 16 vCPUs (AMD EPYC)"}, {"method": "r²SCAN", "program": "VASP 6.6.1", "structure_from": "r²SCAN", "calculation": "the dielectric response", "qualified_as": {"refractive index": "of the electrons alone, at long wavelengths", "birefringence": "of the electrons alone, at long wavelengths; in size"}, "notes": ["VASP calculated the response to a field from finite fields, and the vibrations at Γ from displacements in r²SCAN, for the crystal as our DFT code relaxed it."], "values": {"static permittivity": 24.0, "electronic permittivity": 4.27, "refractive index": 2.07, "birefringence": 0.0209}, "details": {"static permittivity": "a mean over directions, with 21.4 along a and 29.2 along c of the calculated R-3c cell", "electronic permittivity": "a mean over directions, with 4.3 along a and 4.22 along c of the calculated R-3c cell", "refractive index": "a mean over directions, with 2.07 along a and 2.05 along c of the calculated R-3c cell"}}, {"method": "r²SCAN", "program": "our DFT code", "structure_from": "r²SCAN+rVV10", "calculation": "the dielectric response", "qualified_as": {"refractive index": "of the electrons alone, at long wavelengths", "birefringence": "of the electrons alone, at long wavelengths; in size"}, "values": {"electronic permittivity": 4.3, "refractive index": 2.07, "birefringence": 0.0203}, "details": {"electronic permittivity": "a mean over directions, with 4.33 along a and 4.25 along c of the calculated R-3c cell", "refractive index": "a mean over directions, with 2.08 along a and 2.06 along c of the calculated R-3c cell"}, "vCPU_hours": 0.45, "longest_run": "Our DFT code, r²SCAN DFPT permittivity and Born charges with their ground state (10 atoms, 108 k-points, 144-point k-mesh for the field's response in a reduced basis): 88 s on 4 vCPUs (AMD EPYC)", "time_is_shared_with": ["r²SCAN+rVV10"]}, {"method": "r²SCAN", "program": "our DFT code", "structure_from": "r²SCAN+D4", "calculation": "the dielectric response", "qualified_as": {"refractive index": "of the electrons alone, at long wavelengths", "birefringence": "of the electrons alone, at long wavelengths; in size"}, "values": {"electronic permittivity": 4.3, "refractive index": 2.07, "birefringence": 0.021}, "details": {"electronic permittivity": "a mean over directions, with 4.33 along a and 4.24 along c of the calculated R-3c cell", "refractive index": "a mean over directions, with 2.08 along a and 2.06 along c of the calculated R-3c cell"}, "vCPU_hours": 0.22, "longest_run": "Our DFT code, r²SCAN DFPT permittivity and Born charges with their ground state (10 atoms, 108 k-points, 144-point k-mesh for the field's response in a reduced basis): 2.6 min on 4 vCPUs (AMD EPYC)", "time_is_shared_with": ["r²SCAN+D4"]}, {"method": "r²SCAN+D3", "program": "our DFT code", "structure_from": "r²SCAN+D3", "calculation": "the dielectric response", "qualified_as": {"refractive index": "of the electrons alone, at long wavelengths", "birefringence": "of the electrons alone, at long wavelengths; in size"}, "values": {"static permittivity": 22.8, "electronic permittivity": 4.3, "refractive index": 2.07, "birefringence": 0.0204}, "details": {"static permittivity": "a mean over directions, with 20.6 along a and 27.2 along c of the calculated R-3c cell", "electronic permittivity": "a mean over directions, with 4.33 along a and 4.24 along c of the calculated R-3c cell", "refractive index": "a mean over directions, with 2.08 along a and 2.06 along c of the calculated R-3c cell"}, "vCPU_hours": 0.28, "longest_run": "Our DFT code, r²SCAN+D3 DFPT Γ-point phonons, permittivity and Born charges with their ground state (10 atoms, 108 k-points, 144-point k-mesh for the field's response in a reduced basis): 64 s on 16 vCPUs (AMD EPYC)"}, {"method": "r²SCAN+D4", "program": "our DFT code", "structure_from": "r²SCAN+D4", "calculation": "the dielectric response", "values": {"static permittivity": 23.1}, "details": {"static permittivity": "a mean over directions, with 20.7 along a and 27.9 along c of the calculated R-3c cell"}, "vCPU_hours": 0.22, "longest_run": "Our DFT code, r²SCAN DFPT permittivity and Born charges with their ground state (10 atoms, 108 k-points, 144-point k-mesh for the field's response in a reduced basis): 2.6 min on 4 vCPUs (AMD EPYC)", "time_is_shared_with": ["r²SCAN"]}, {"method": "r²SCAN+rVV10", "program": "our DFT code", "structure_from": "r²SCAN+rVV10", "calculation": "the dielectric response", "values": {"static permittivity": 22.7}, "details": {"static permittivity": "a mean over directions, with 20.5 along a and 27 along c of the calculated R-3c cell"}, "vCPU_hours": 0.45, "longest_run": "Our DFT code, r²SCAN DFPT permittivity and Born charges with their ground state (10 atoms, 108 k-points, 144-point k-mesh for the field's response in a reduced basis): 88 s on 4 vCPUs (AMD EPYC)", "time_is_shared_with": ["r²SCAN"]}], "hybrid functionals": [{"method": "B3LYP", "program": "our DFT code", "structure_from": "B3LYP", "calculation": "the dielectric response", "qualified_as": {"refractive index": "of the electrons alone, at long wavelengths", "birefringence": "of the electrons alone, at long wavelengths; in size"}, "values": {"static permittivity": 25.7, "electronic permittivity": 4.05, "refractive index": 2.01, "birefringence": 0.0219}, "details": {"static permittivity": "a mean over directions, with 21.7 along a and 33.6 along c of the calculated R-3c cell", "electronic permittivity": "a mean over directions, with 4.08 along a and 4 along c of the calculated R-3c cell", "refractive index": "a mean over directions, with 2.02 along a and 2 along c of the calculated R-3c cell"}, "vCPU_hours": 2.0, "longest_run": "Our DFT code, B3LYP DFPT Γ-point phonons with their ground state (10 atoms, 108 k-points): 5.2 min on 16 vCPUs (AMD EPYC)"}, {"method": "HSE06", "program": "our DFT code", "structure_from": "HSE06", "calculation": "the dielectric response", "qualified_as": {"refractive index": "of the electrons alone, at long wavelengths", "birefringence": "of the electrons alone, at long wavelengths; in size"}, "values": {"static permittivity": 23.5, "electronic permittivity": 4.11, "refractive index": 2.03, "birefringence": 0.0214}, "details": {"static permittivity": "a mean over directions, with 20.4 along a and 29.8 along c of the calculated R-3c cell", "electronic permittivity": "a mean over directions, with 4.14 along a and 4.05 along c of the calculated R-3c cell", "refractive index": "a mean over directions, with 2.03 along a and 2.01 along c of the calculated R-3c cell"}, "vCPU_hours": 1.9, "longest_run": "Our DFT code, HSE06 DFPT Γ-point phonons with their ground state (10 atoms, 108 k-points): 4.4 min on 16 vCPUs (AMD EPYC)"}, {"method": "HSE06+D3", "program": "our DFT code", "structure_from": "HSE06+D3", "calculation": "the dielectric response", "qualified_as": {"refractive index": "of the electrons alone, at long wavelengths", "birefringence": "of the electrons alone, at long wavelengths; in size"}, "values": {"static permittivity": 21.2, "electronic permittivity": 4.13, "refractive index": 2.03, "birefringence": 0.0191}, "details": {"static permittivity": "a mean over directions, with 19.1 along a and 25.4 along c of the calculated R-3c cell", "electronic permittivity": "a mean over directions, with 4.15 along a and 4.07 along c of the calculated R-3c cell", "refractive index": "a mean over directions, with 2.04 along a and 2.02 along c of the calculated R-3c cell"}, "vCPU_hours": 2.0, "longest_run": "Our DFT code, HSE06+D3 DFPT Γ-point phonons with their ground state (10 atoms, 108 k-points): 5.0 min on 16 vCPUs (AMD EPYC)"}, {"method": "HSEsol", "program": "our DFT code", "structure_from": "HSEsol", "calculation": "the dielectric response", "qualified_as": {"refractive index": "of the electrons alone, at long wavelengths", "birefringence": "of the electrons alone, at long wavelengths; in size"}, "values": {"static permittivity": 22.0, "electronic permittivity": 4.14, "refractive index": 2.04, "birefringence": 0.0204}, "details": {"static permittivity": "a mean over directions, with 19.5 along a and 27 along c of the calculated R-3c cell", "electronic permittivity": "a mean over directions, with 4.17 along a and 4.09 along c of the calculated R-3c cell", "refractive index": "a mean over directions, with 2.04 along a and 2.02 along c of the calculated R-3c cell"}, "vCPU_hours": 3.5, "longest_run": "Our DFT code, HSEsol DFPT permittivity and Born charges with their ground state (10 atoms, 3×3×3 k-mesh, 4×4×4 k-mesh for the field's response in a reduced basis, 3×3×3 k-mesh for the exact exchange in that response): 6.6 min on 16 vCPUs (AMD EPYC)"}, {"method": "PBE0", "program": "our DFT code", "structure_from": "PBE0", "calculation": "the dielectric response", "qualified_as": {"refractive index": "of the electrons alone, at long wavelengths", "birefringence": "of the electrons alone, at long wavelengths; in size"}, "values": {"static permittivity": 23.4, "electronic permittivity": 4.09, "refractive index": 2.02, "birefringence": 0.0208}, "details": {"static permittivity": "a mean over directions, with 20.5 along a and 29.3 along c of the calculated R-3c cell", "electronic permittivity": "a mean over directions, with 4.12 along a and 4.04 along c of the calculated R-3c cell", "refractive index": "a mean over directions, with 2.03 along a and 2.01 along c of the calculated R-3c cell"}, "vCPU_hours": 3.1, "longest_run": "Our DFT code, PBE0 DFPT Γ-point phonons with their ground state (10 atoms, 108 k-points): 9.7 min on 16 vCPUs (Intel Xeon)"}, {"method": "r²SCAN0", "program": "our DFT code", "structure_from": "r²SCAN0", "calculation": "the dielectric response", "qualified_as": {"refractive index": "of the electrons alone, at long wavelengths", "birefringence": "of the electrons alone, at long wavelengths; in size"}, "values": {"static permittivity": 21.8, "electronic permittivity": 3.93, "refractive index": 1.98, "birefringence": 0.0181}, "details": {"static permittivity": "a mean over directions, with 19.7 along a and 26 along c of the calculated R-3c cell", "electronic permittivity": "a mean over directions, with 3.95 along a and 3.88 along c of the calculated R-3c cell", "refractive index": "a mean over directions, with 1.99 along a and 1.97 along c of the calculated R-3c cell"}, "vCPU_hours": 1.8, "longest_run": "Our DFT code, r²SCAN0 DFPT Γ-point phonons with their ground state (10 atoms, 108 k-points): 4.5 min on 16 vCPUs (AMD EPYC)"}, {"method": "r²SCANh", "program": "our DFT code", "structure_from": "r²SCANh", "calculation": "the dielectric response", "qualified_as": {"refractive index": "of the electrons alone, at long wavelengths", "birefringence": "of the electrons alone, at long wavelengths; in size"}, "values": {"static permittivity": 22.8, "electronic permittivity": 4.13, "refractive index": 2.03, "birefringence": 0.0203}, "details": {"static permittivity": "a mean over directions, with 20.4 along a and 27.5 along c of the calculated R-3c cell", "electronic permittivity": "a mean over directions, with 4.16 along a and 4.08 along c of the calculated R-3c cell", "refractive index": "a mean over directions, with 2.04 along a and 2.02 along c of the calculated R-3c cell"}, "vCPU_hours": 3.1, "longest_run": "Our DFT code, r²SCANh DFPT Γ-point phonons with their ground state (10 atoms, 108 k-points): 8.7 min on 16 vCPUs (Intel Xeon)"}]}}